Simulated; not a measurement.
{"material": "amorphous SiO₂/largely crystalline HfO₂ with an oxide layer of 75% Be and 25% Ca", "family": "dipole layers between amorphous silica and largely crystalline hafnia", "design": {"dopant": "Be", "codopant": "Ca", "share": 25}, "added_cations_1e14_per_cm2": {"Be": 5.44, "Ca": 1.81}, "method": "Learned potentials made this structure. NEP89 quenched the two films, and PET-MAD relaxed them, and then, with every mass set to 25 u, melted the middle of the stack at 5000 K, held it at 3200 K for 4.5 ps, cooled it to 1400 K in 9 ps and then to 100 K, and relaxed it. r²SCAN at 500 eV (PAW, Γ point, dipole correction) then relaxed it for up to 12 steps, towards 0.12 eV/Å. Atoms tagged 0 stayed where the potentials put them, and those tagged 2 moved as one body. The undoped stacks' and crystalline oxides' values were calculated beforehand in the DFT code, with the same PAW files. A threshold shift is the vacuum step of a blank, which is the same stack with a layer of HfO₂, less this stack's.", "check_against_measurements": "This method missed its check: for six elements, differences between mean shifts were 0.32 V off, where 0.25 was allowed and predicting no change gives 0.44. That supports a large change's direction, and not its size. The other quantities are unchecked. No measured shift was compared for Be. No measured shift was compared for Ca.", "limits": "There is no silicon channel, gate metal or fixed charge, and the layer was put at the interface by hand. The potentials have no explicit long-range electrostatics. PET-MAD's energies favour large dipoles more than r²SCAN's do, so it probably exaggerates differences between layers. The slab's free faces can set its gap. The melt's height is fixed by an assumed volume for each oxide, which the added thickness mostly repeats.", "note": "This is one small glass. Its step scatters from glass to glass by 0.6 to 1.2 V, depending on the layer, so only the mean of many is a prediction. A state's shares are as the DFT code divides it among the atoms, and another division would give other shares.", "zero_of_the_shifts": "The blank only adds HfO₂ to HfO₂, which should shift nothing, yet its vacuum step lies 0.26 ± 0.05 V from that of the stack with no layer, for an unknown cause. So the zero of these shifts is unsure by about that much, and those from the blank were mostly more negative than the measured ones. This layer's mean shift is negative from the blank and positive from the stack with no layer, so the calculation doesn't show which way it moves a threshold.", "threshold_shift_of_all_cells_V": {"mean": -0.222, "standard_error": 0.069, "cells": 128, "mean_from_the_stack_with_no_layer": 0.042}, "r2SCAN": {"vacuum_step_hafnia_less_silica_eV": -1.326, "slab_gap_eV": 3.912, "highest_filled_state_shares": {"O": 0.95, "Si": 0.0, "Hf": 0.04, "Be": 0.0, "Ca": 0.01}, "lowest_empty_state_shares": {"O": 0.4, "Si": 0.0, "Hf": 0.59, "Be": 0.0, "Ca": 0.0}, "threshold_shift_V": 0.31, "largest_force_left_eV_per_angstrom": 0.119, "dopants": {"Be": {"effective_coordination_number": 3.58, "oxygen_bond_angstrom": 1.62, "share_of_its_oxygens_on_Si": 0.55, "share_of_its_oxygens_on_Hf": 0.7}, "Ca": {"effective_coordination_number": 4.84, "oxygen_bond_angstrom": 2.344, "share_of_its_oxygens_on_Si": 0.55, "share_of_its_oxygens_on_Hf": 0.45}}, "Si_O_Si_bridges": 40, "oxygens_on_one_Si": 16, "O_O_bonds": 0}, "structure_from_the_learned_potentials": {"cell_angstrom": [10.5, 10.5, 28.0], "elements": "O Si O O O Si Si Si Si O O Si O O O O Si O O O O O O Si O Si O O O O O Si O O O O Si O O Si O O Si O Si Si O O O Si Si Si Si O Si Si O Si O O O Si Si O O O O O O O O O O Hf O O O Hf Hf Hf O O O Hf O O O O Hf Hf Hf Hf O Hf Hf O O O O O Hf Hf O O O Hf Hf Hf O O O O O O O Hf O O O O O O O Hf O O Hf Hf Hf O O Hf O O O O Hf O O O O O O Hf O Be Be O Be Be Be Ca O O O Be O Ca O O", "tags": "1001110111111100000110001101011101111010101110000101000111010000011100012222111221212111111121221122212122212222111211122112121221112211221122121111111111111111", "positions_angstrom": [[4.853, 9.787, 12.714], [4.524, 10.298, 6.09], [1.972, 4.996, 6.636], [3.246, 0.175, 9.978], [2.949, 5.568, 14.128], [1.854, 0.116, 15.567], [3.104, 3.962, 7.207], [2.365, 5.685, 15.666], [5.718, 8.978, 11.618], [1.137, 8.753, 10.373], [0.83, 3.627, 13.534], [10.266, 7.519, 12.294], [4.154, 2.654, 10.587], [7.433, 2.855, 10.609], [4.598, 0.019, 7.728], [3.506, 0.895, 5.427], [0.924, 6.164, 7.102], [7.426, 4.479, 6.484], [9.435, 8.549, 8.8], [7.296, 5.55, 16.554], [7.162, 9.616, 11.523], [1.912, 10.171, 7.032], [0.801, 6.593, 8.671], [9.848, 1.529, 6.435], [1.183, 7.687, 12.993], [9.988, 4.538, 13.302], [3.828, 8.836, 5.866], [8.791, 1.15, 12.299], [4.62, 3.964, 6.54], [3.485, 3.109, 13.655], [2.932, 4.793, 11.475], [0.155, 7.771, 9.618], [3.237, 8.404, 8.385], [7.18, 2.882, 13.329], [1.228, 4.594, 16.183], [5.184, 4.865, 12.73], [2.873, 1.587, 10.701], [7.57, 10.186, 7.684], [9.288, 4.32, 14.796], [2.565, 8.672, 6.91], [9.476, 9.01, 12.41], [9.697, 3.078, 6.841], [8.155, 2.622, 12.048], [5.776, 7.416, 12.067], [6.364, 5.948, 12.236], [2.15, 1.126, 6.31], [9.974, 0.565, 7.748], [9.91, 5.659, 6.718], [6.497, 2.114, 7.071], [3.084, 3.849, 10.127], [7.138, 0.727, 6.5], [8.648, 10.187, 11.595], [8.919, 4.444, 7.189], [8.658, 4.427, 8.808], [4.135, 9.626, 9.013], [7.33, 4.248, 9.752], [5.137, 8.99, 10.094], [3.563, 4.591, 12.988], [6.092, 4.233, 8.686], [2.287, 1.268, 12.176], [2.488, 2.455, 7.206], [8.942, 10.105, 8.566], [6.124, 3.7, 7.142], [1.508, 7.546, 6.428], [8.492, 1.073, 5.655], [7.019, 5.43, 10.852], [8.956, 0.144, 10.078], [9.929, 6.904, 10.844], [3.309, 4.565, 8.672], [6.03, 0.002, 5.554], [0.724, 1.404, 5.578], [1.868, 2.724, 10.016], [3.557, 2.766, 20.755], [5.307, 3.883, 21.036], [0.061, 5.293, 20.554], [5.301, 5.254, 22.505], [9.412, 9.132, 18.245], [6.723, 0.752, 18.564], [5.718, 4.495, 17.125], [7.06, 1.3, 22.146], [7.058, 0.043, 20.564], [8.73, 1.345, 18.824], [1.806, 0.004, 22.518], [3.384, 2.692, 18.291], [7.055, 8.017, 20.747], [7.186, 10.429, 14.217], [1.533, 9.302, 18.875], [9.703, 6.386, 17.157], [0.484, 8.023, 17.387], [3.524, 10.027, 18.349], [0.165, 4.845, 18.261], [0.09, 2.84, 15.472], [3.546, 5.294, 20.554], [7.028, 1.889, 15.307], [8.811, 3.882, 21.039], [8.804, 5.256, 22.506], [0.513, 10.344, 16.547], [5.003, 3.79, 18.908], [8.813, 0.004, 22.516], [5.308, 0.005, 22.519], [5.305, 9.135, 21.046], [3.517, 6.383, 18.583], [3.554, 0.042, 20.562], [5.585, 9.416, 18.908], [0.06, 2.767, 20.757], [3.551, 6.545, 22.14], [1.808, 3.884, 21.043], [0.094, 0.513, 18.51], [0.059, 0.044, 20.558], [0.054, 8.018, 20.75], [5.311, 2.447, 22.565], [1.8, 7.697, 22.569], [8.9, 4.109, 18.95], [7.532, 8.068, 15.788], [4.792, 1.233, 18.471], [3.559, 1.297, 22.146], [5.176, 1.266, 14.738], [5.822, 3.71, 15.141], [5.464, 6.191, 18.336], [1.81, 2.446, 22.573], [5.306, 7.694, 22.568], [7.116, 2.71, 17.29], [9.084, 1.481, 15.252], [7.053, 6.547, 22.135], [9.239, 3.838, 12.069], [7.05, 5.293, 20.55], [8.56, 9.755, 15.499], [8.806, 9.135, 21.042], [0.06, 1.296, 22.146], [3.937, 2.999, 16.476], [1.699, 7.18, 15.737], [8.582, 6.419, 15.36], [7.062, 2.768, 20.752], [8.801, 7.697, 22.567], [7.216, 5.693, 13.605], [1.989, 1.257, 18.587], [1.804, 9.135, 21.043], [3.553, 8.018, 20.756], [3.165, 0.04, 16.467], [1.378, 6.558, 18.46], [1.804, 5.255, 22.516], [8.809, 2.447, 22.573], [7.24, 0.139, 16.772], [0.054, 6.549, 22.139], [3.624, 5.546, 16.711], [1.104, 8.126, 14.532], [2.113, 2.284, 13.409], [1.806, 9.546, 14.402], [5.622, 0.06, 13.875], [8.662, 2.795, 18.111], [6.446, 4.236, 13.834], [7.042, 7.61, 18.039], [1.938, 4.031, 18.935], [10.013, 8.226, 15.27], [10.268, 2.791, 17.43], [4.425, 2.67, 14.997], [3.552, 8.126, 17.837], [2.385, 9.42, 12.135], [9.77, 6.192, 13.284], [1.632, 1.611, 14.871]]}, "structure_after_r2SCAN": {"cell_angstrom": [10.5, 10.5, 28.0], "elements": "O Si O O O Si Si Si Si O O Si O O O O Si O O O O O O Si O Si O O O O O Si O O O O Si O O Si O O Si O Si Si O O O Si Si Si Si O Si Si O Si O O O Si Si O O O O O O O O O O Hf O O O Hf Hf Hf O O O Hf O O O O Hf Hf Hf Hf O Hf Hf O O O O O Hf Hf O O O Hf Hf Hf O O O O O O O Hf O O O O O O O Hf O O Hf Hf Hf O O Hf O O O O Hf O O O O O O Hf O Be Be O Be Be Be Ca O O O Be O Ca O O", "tags": "1001110111111100000110001101011101111010101110000101000111010000011100012222111221212111111121221122212122212222111211122112121221112211221122121111111111111111", "positions_angstrom": [[4.84, 9.783, 12.632], [4.524, 10.298, 6.09], [1.972, 4.996, 6.636], [3.228, 0.157, 9.954], [2.949, 5.576, 14.01], [1.834, 0.124, 15.41], [3.104, 3.962, 7.207], [2.341, 5.682, 15.532], [5.739, 8.98, 11.566], [1.113, 8.747, 10.357], [0.823, 3.631, 13.393], [10.257, 7.519, 12.238], [4.122, 2.638, 10.551], [7.41, 2.817, 10.542], [4.598, 0.019, 7.728], [3.506, 0.895, 5.427], [0.924, 6.164, 7.102], [7.426, 4.479, 6.484], [9.435, 8.549, 8.8], [7.273, 5.557, 16.396], [7.178, 9.621, 11.46], [1.912, 10.171, 7.032], [0.801, 6.593, 8.671], [9.848, 1.529, 6.435], [1.193, 7.643, 12.898], [9.979, 4.534, 13.183], [3.828, 8.836, 5.866], [8.83, 1.167, 12.256], [4.62, 3.964, 6.54], [3.469, 3.104, 13.524], [2.903, 4.815, 11.397], [0.14, 7.765, 9.598], [3.237, 8.404, 8.385], [7.183, 2.887, 13.227], [1.188, 4.604, 16.022], [5.173, 4.862, 12.617], [2.839, 1.577, 10.651], [7.57, 10.186, 7.684], [9.258, 4.285, 14.658], [2.565, 8.672, 6.91], [9.467, 9.008, 12.39], [9.697, 3.078, 6.841], [8.168, 2.618, 11.962], [5.786, 7.422, 12.009], [6.357, 5.951, 12.161], [2.15, 1.126, 6.31], [9.974, 0.565, 7.748], [9.91, 5.659, 6.718], [6.497, 2.114, 7.071], [3.054, 3.831, 10.094], [7.138, 0.727, 6.5], [8.658, 10.199, 11.572], [8.919, 4.444, 7.189], [8.658, 4.427, 8.808], [4.135, 9.626, 9.013], [7.331, 4.235, 9.73], [5.165, 8.984, 10.045], [3.556, 4.591, 12.887], [6.092, 4.233, 8.686], [2.249, 1.247, 12.113], [2.488, 2.455, 7.206], [8.942, 10.105, 8.566], [6.124, 3.7, 7.142], [1.508, 7.546, 6.428], [8.492, 1.073, 5.655], [7.038, 5.434, 10.797], [8.981, 0.158, 10.064], [9.895, 6.902, 10.801], [3.309, 4.565, 8.672], [6.03, 0.002, 5.554], [0.724, 1.404, 5.578], [1.835, 2.717, 9.97], [3.53, 2.754, 20.551], [5.281, 3.871, 20.832], [0.034, 5.281, 20.35], [5.274, 5.242, 22.301], [9.389, 9.148, 18.075], [6.7, 0.761, 18.386], [5.691, 4.517, 16.97], [7.033, 1.288, 21.942], [7.031, 0.031, 20.36], [8.7, 1.353, 18.65], [1.78, -0.008, 22.314], [3.357, 2.692, 18.105], [7.028, 8.005, 20.543], [7.164, 10.437, 14.071], [1.521, 9.303, 18.688], [9.684, 6.395, 17.02], [0.474, 8.024, 17.247], [3.509, 10.026, 18.155], [0.143, 4.85, 18.089], [0.058, 2.823, 15.331], [3.519, 5.282, 20.35], [7.011, 1.876, 15.168], [8.784, 3.87, 20.835], [8.777, 5.245, 22.302], [0.5, 10.35, 16.384], [4.976, 3.791, 18.724], [8.786, -0.008, 22.312], [5.281, -0.007, 22.315], [5.278, 9.123, 20.842], [3.498, 6.414, 18.423], [3.528, 0.03, 20.358], [5.559, 9.41, 18.716], [0.033, 2.755, 20.553], [3.524, 6.533, 21.936], [1.781, 3.872, 20.839], [0.07, 0.542, 18.331], [0.032, 0.032, 20.354], [0.027, 8.007, 20.546], [5.284, 2.435, 22.361], [1.773, 7.685, 22.365], [8.873, 4.104, 18.753], [7.523, 8.067, 15.592], [4.773, 1.234, 18.272], [3.532, 1.286, 21.942], [5.156, 1.268, 14.604], [5.783, 3.708, 15.005], [5.442, 6.206, 18.171], [1.784, 2.435, 22.369], [5.279, 7.682, 22.364], [7.104, 2.714, 17.128], [9.066, 1.461, 15.12], [7.026, 6.535, 21.931], [9.23, 3.851, 11.942], [7.024, 5.281, 20.346], [8.553, 9.751, 15.336], [8.779, 9.123, 20.838], [0.033, 1.284, 21.942], [3.864, 2.993, 16.292], [1.691, 7.178, 15.609], [8.577, 6.414, 15.231], [7.035, 2.756, 20.548], [8.774, 7.685, 22.362], [7.204, 5.671, 13.519], [1.971, 1.251, 18.399], [1.777, 9.123, 20.839], [3.526, 8.006, 20.552], [3.159, 0.057, 16.283], [1.369, 6.556, 18.3], [1.778, 5.243, 22.312], [8.782, 2.436, 22.368], [7.219, 0.116, 16.613], [0.027, 6.537, 21.935], [3.599, 5.534, 16.571], [1.092, 8.118, 14.419], [2.081, 2.295, 13.305], [1.785, 9.538, 14.264], [5.606, 0.06, 13.768], [8.64, 2.786, 17.934], [6.436, 4.223, 13.723], [6.991, 7.646, 17.845], [1.906, 4.022, 18.747], [10.018, 8.23, 15.132], [10.262, 2.768, 17.279], [4.404, 2.665, 14.85], [3.526, 8.136, 17.627], [2.392, 9.401, 12.066], [9.759, 6.186, 13.212], [1.6, 1.612, 14.729]]}, "run_times": ["melt and quench of 2 cells with the learned potential PET-MAD, 64 runs (160 atoms): 3,147 to 11,234 s each on 4 vCPUs (AMD EPYC, Intel Xeon).", "r²SCAN relaxation, 128 runs (160 atoms): 100 to 1,109 s each on 16 vCPUs (AMD EPYC, Intel Xeon).", "HSE06 single point, 4 runs (160 atoms): 388 to 697 s each on 16 vCPUs (AMD EPYC, Intel Xeon)."]}